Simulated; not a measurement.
{"formula": "PbInNpCl6", "space_group": "P-31c", "property": "magnetic ground state among collinear orders", "method": {"name": "r²SCAN+rVV10", "program": "dft", "known_error": "On compounds of Ce, Yb and the actinides in our tests, it told rightly whether a magnet has a net moment or is an antiferromagnet in 29 of 41, and gave moments to 30 of 43 that have no magnetic order."}, "notes": ["The moments are spins alone, and a site's is that within a sphere whose radius is about 0.4 of its atom's shortest bond.", "The values with spin–orbit coupling rest on a further run, with no atom moved and the spins started along c. All the others leave it out. A small change in an actinide's spin doesn't show that the coupling matters little.", "A partly filled 5f shell has several states in r²SCAN, and a calculation can end in one that is up to 0.1 eV per atom above the lowest, with another gap and another ranking of the magnetic orders.", "The moments on neptunium are the spins alone, without the orbital moment, which opposes the spin and is usually as large or larger. The real moments on neptunium, and their order, may be quite different, or they may vanish.", "r²SCAN puts the filled 5f levels of neptunium too high and the empty ones too low, so the real gap may be much wider than r²SCAN's, as it was by 1.5 to 2 eV in our tests of three dioxides.", "With spin–orbit coupling a gap in r²SCAN+rVV10 is usually too narrow, so it needn't be nearer the real one than the gap without."], "caution": "Some of these results are doubtful; see the notes after them.", "structure": {"cell": {"a": 7.473, "c": 12.303}, "sites": [["Pb", "2c", "1/3", "2/3", 0.25], ["In", "2b", 0, 0, 0], ["Np", "2d", "2/3", "1/3", 0.25], ["Cl", "12i", 0.0133, 0.3693, 0.6283]], "relaxed_in": "r²SCAN+rVV10", "starting_structure": "a calculated one from the Alexandria database"}, "values": {"magnetic_order": "ferromagnetic", "kind_of_order_is_decided_in_this_method": false, "net_moment_μB_per_formula_unit": 4.0, "magnetisation_T": 0.16, "site_moments_μB": {"Np": 3.69}, "with_spin_orbit": {"sizes_of_spin_moments_μB": {"Np": 3.55}, "net_spin_moment_μB_per_formula_unit": 3.87}, "without_it_on_the_same_k_points": {"sizes_of_spin_moments_μB": {"Np": 3.69}, "net_spin_moment_μB_per_formula_unit": 4.0}, "list_of_orders": [{"order": "spins opposed in none of the Np–Np pairs at 7.47 Å and half at 7.51 Å", "energy_meV_per_magnetic_atom": -17.6}, {"order": "parallel spins", "energy_meV_per_magnetic_atom": 0}, {"order": "spins opposed in 2/3 of the Np–Np pairs at 7.47 Å and half at 7.51 Å", "energy_meV_per_magnetic_atom": 0.0}, {"order": "spins opposed in 2/3 of the Np–Np pairs at 7.47 Å and 2/3 at 7.51 Å", "energy_meV_per_magnetic_atom": 0.0}]}, "ground_state": {"method": "r²SCAN+rVV10", "program": "dft", "energy_above_hull_meV_per_atom": 107}, "notes_on_the_results": {"notes": ["By their coarse meshes of k-points, the list's energies can be several meV off.", "The magnetic order is undecided, since the lowest states are too close to rank with confidence. One of them has opposed spins and no net moment, and the values are for another.", "This is the lowest state found from 11 collinear starts. The list's distances and energies, per Np, are from rougher runs with fewer k-points, on the structure relaxed from parallel spins. With the full k-points, and relaxed only where that promised a gain, the best other state lies within 0.1 meV per Np of it. The list leaves out further states, from 0.0 up.", "The rougher runs and the final ones disagree by far more than their k-points explain, so they probably reached different fillings of the orbitals. So the differences from parallel spins in the list aren't couplings of the spins, and the order is in doubt."]}}